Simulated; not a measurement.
{"formula": "K4NiO4", "space_group": "P4_2/nmc", "property": "magnetic ground state among collinear orders", "method": {"name": "r²SCAN+U (U = 2.4 eV on Ni)", "program": "dft", "known_error": "On oxides and halides with a U in our tests, it told rightly whether a magnet has a net moment or is an antiferromagnet in 158 of 184, missed measured ordered moments by 0.3 μB on average, and gave an order to 10 of 11 that really have none. Its competing phases and elements may have used any of our builds. Put on one zero, their energies agreed within 0.13 meV per atom in nine of ten, but about one magnetic run in fifty ended in another state."}, "notes": ["The moments are spins alone, and a site's is that within a sphere whose radius is about 0.4 of its atom's shortest bond.", "In our tests on oxides, the gap in r²SCAN with a U missed measured ones by 0.5 eV on average, and was about as often too wide as too narrow."], "caution": "Some of these results are doubtful; see the notes after them.", "structure": {"origin_choice": 2, "cell": {"a": 7.375, "c": 5.831}, "sites": [["K", "8g", 0.25, 0.0308, 0.6156], ["Ni", "2a", 0.75, 0.25, 0.75], ["O", "8g", 0.25, 0.5462, 0.0741]], "relaxed_in": "r²SCAN+U (U = 2.4 eV on Ni)", "starting_structure": "a calculated one from the Alexandria database"}, "values": {"magnetic_order": "antiferromagnetic", "kind_of_order_is_decided_in_this_method": true, "net_moment_μB_per_formula_unit": 0.0, "site_moments_μB": {"Ni": [1.97, -1.97], "O": [0.4, -0.4]}, "list_of_orders": [{"order": "the ground state's order (spins opposed in none of the Ni–Ni pairs at 5.83 Å, all at 5.97 Å and none at 7.37 Å)", "energy_meV_per_magnetic_atom": -4.2}, {"order": "spins opposed in none of the Ni–Ni pairs at 5.83 Å, half at 5.97 Å and all at 7.37 Å", "energy_meV_per_magnetic_atom": -2.3}, {"order": "spins opposed in none of the Ni–Ni pairs at 5.83 Å, half at 5.97 Å and half at 7.37 Å", "energy_meV_per_magnetic_atom": -2.2}, {"order": "spins opposed in all of the Ni–Ni pairs at 5.83 Å, half at 5.97 Å and all at 7.37 Å", "energy_meV_per_magnetic_atom": -1.5}, {"order": "parallel spins", "energy_meV_per_magnetic_atom": 0}]}, "ground_state": {"method": "r²SCAN+U", "program": "dft", "energy_above_hull_meV_per_atom": 67}, "notes_on_the_results": {"notes": ["By their coarse meshes of k-points, the list's energies can be several meV off.", "Spins are parallel out to 5.83 Å, and opposed in all of the Ni–Ni pairs at 5.97 Å and in none at 7.37 Å. The spins form alternating (100) layers, 3.7 Å apart.", "This is the lowest state found from eight collinear starts. The list's distances and energies, per Ni, are from rougher runs with fewer k-points, on the structure relaxed from parallel spins. With the full k-points, and relaxed only where that promised a gain, this state lies 4.2 meV per Ni below parallel spins. Relaxing this order promised next to no gain, so its structure is the one to which the parallel start relaxed. The list leaves out further states, from −1.4 up.", "The electrons with a U may settle in several states, and this is the lowest that a search found in this cell."]}}